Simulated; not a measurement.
{"formula": "Ag2TeCl6", "space_group": "R-3", "property": "phonon spectrum", "method": {"name": "harmonic phonons by finite displacements in r²SCAN+rVV10", "program": "The DFT code for the forces and phonopy 4.13 for the interpolation, with our own scripts for the force constants and sums", "known_error": "In our tests of r²SCAN on insulators without moments, the highest optical frequency at Γ, without any longitudinal shift, was typically 1.3% from the measured one (91 crystals) and the entropy at 298 K 1.2% (62), with nine in ten within about 6 and 4%, but one soft polar mode was 30% too low."}, "notes": ["The force constants are from frozen waves at 4 distinct wavevectors, on a superlattice that is at least 13 Å across.", "The LO–TO splitting is from Born charges and ε∞ found by perturbation theory with r²SCAN.", "The optical frequencies at Γ are without the shift of the longitudinal modes.", "The sums over the modes are given whether or not the crystal survives to each temperature, and leave out anharmonicity and thermal expansion.", "An instability between the calculated wavevectors could be missed, as could a weak one to a uniform strain.", "The Debye temperature is that of a Debye spectrum with the same mean frequency, and can lie far from the usual one, which rests on the sound waves.", "The dispersion's lines are in the reciprocal axes of the conventional cell, and run from Γ up to the wave that doubles the primitive cell. A point with * is interpolated, which is least sure for the lowest branches, and can make a real mode imaginary. At ζ = 0 the longitudinal modes have their shift for that direction.", "Wavevectors q are in the reciprocal axes of the conventional cell.", "The values leave out spin–orbit coupling.", "The remaining notes are on the crystal's structure and ground state.", "r²SCAN+rVV10 puts Cu's and Ag's filled d levels too high, so such a compound's gap is typically 1 to 2 eV too narrow, and can close.", "With spin–orbit coupling a gap in r²SCAN+rVV10 is usually too narrow, so it needn't be nearer the real one than the gap without."], "caution": "The crystal's structure or ground state is in some doubt; see the notes after the results.", "values": {"has_imaginary_modes": false, "highest_frequency_cm-1": 279, "optical_frequencies_at_gamma_cm-1": [23, 39, 58, 58, 69, 69, 89, 89, 90, 90, 98, 125, 152, 152, 166, 172, 177, 177, 214, 214, 230, 231, 231, 277], "highest_longitudinal_frequency_at_gamma_cm-1": 279, "frequencies_at_zone_boundary_cm-1": {"q = (1/2, 0, 1/2)": [20, 24, 32, 39, 48, 49, 58, 69, 79, 79, 84, 91, 92, 107, 122, 151, 163, 166, 170, 170, 176, 214, 221, 233, 237, 274, 276], "q = (0, 0, 3/2)": [20, 26, 26, 29, 59, 59, 59, 65, 65, 78, 78, 96, 105, 105, 116, 150, 150, 166, 168, 175, 175, 208, 208, 233, 233, 275, 276], "q = (0, 1/2, 1)": [22, 24, 33, 47, 48, 52, 58, 67, 74, 77, 90, 90, 100, 104, 121, 153, 158, 162, 166, 167, 175, 227, 232, 233, 240, 258, 275]}, "dispersion_cm-1": {"(ζ, 0, 0)": {"ζ = 0": [0, 0, 0, 23, 39, 58, 58, 69, 81, 89, 90, 90, 95, 98, 125, 152, 166, 168, 172, 177, 177, 214, 230, 231, 231, 277, 279], "ζ = 3/4*": [19, 23, 30, 43, 52, 54, 58, 67, 71, 80, 84, 96, 99, 103, 121, 151, 159, 162, 168, 173, 175, 210, 225, 227, 243, 267, 276], "ζ = 3/2": [22, 24, 33, 47, 48, 52, 58, 67, 74, 77, 90, 90, 100, 104, 121, 153, 158, 162, 166, 167, 175, 227, 232, 233, 240, 258, 275]}, "(ζ, ζ, 0)": {"ζ = 0": [0, 0, 0, 23, 39, 58, 58, 69, 81, 89, 90, 90, 95, 98, 125, 152, 166, 168, 172, 177, 177, 214, 230, 231, 231, 277, 279], "ζ = 1/3*": [22, 25, 41, 43, 46, 47, 57, 69, 75, 83, 85, 94, 96, 111, 118, 154, 158, 161, 168, 170, 172, 219, 224, 236, 248, 259, 276], "ζ = 1/2": [22, 24, 33, 47, 48, 52, 58, 67, 74, 77, 90, 90, 100, 104, 121, 153, 158, 162, 166, 167, 175, 227, 232, 233, 240, 258, 275]}, "(0, 0, ζ)": {"ζ = 0": [0, 0, 0, 23, 39, 58, 58, 69, 69, 89, 89, 90, 90, 99, 125, 152, 152, 166, 172, 177, 177, 214, 214, 231, 231, 271, 277], "ζ = 3/4*": [18, 18, 20, 27, 47, 56, 56, 69, 69, 84, 84, 96, 98, 98, 122, 151, 151, 166, 171, 176, 176, 210, 210, 233, 233, 272, 278], "ζ = 3/2": [20, 26, 26, 29, 59, 59, 59, 65, 65, 78, 78, 96, 105, 105, 116, 150, 150, 166, 168, 175, 175, 208, 208, 233, 233, 275, 276]}}, "density_of_states": {"bin_width_cm-1": 20, "percent_of_modes": [2, 11, 13, 8, 13, 5, 2, 7, 15, 0, 3, 9, 3, 7]}, "mean_frequency_cm-1": 127, "mean_frequency_by_element_cm-1": {"Ag": 60, "Te": 133, "Cl": 149}, "debye_temperature_of_the_mean_frequency_K": 244, "widest_gap_cm-1": 30, "branch_groups": [{"branches": 15, "range_cm-1": [0, 125], "kinetic_energy_percent": {"Cl": 53, "Ag": 35, "Te": 12}}, {"branches": 6, "range_cm-1": [150, 177], "kinetic_energy_percent": {"Cl": 88, "Ag": 10}}, {"branches": 6, "range_cm-1": [207, 279], "kinetic_energy_percent": {"Cl": 79, "Te": 20}}], "zero_point_energy_meV_per_atom": 23.7, "vibrational_free_energy_meV_per_atom": {"50 K": 22, "100 K": 14, "200 K": -14, "298 K": -54, "600 K": -220, "1000 K": -499}, "vibrational_entropy_J_per_K_mol_atoms": {"50 K": 9.2, "100 K": 19.7, "200 K": 34.2, "298 K": 43.5, "600 K": 60.6, "1000 K": 73.2}, "isochoric_heat_capacity_J_per_K_mol_atoms": {"50 K": 11.5, "100 K": 18.4, "200 K": 22.8, "298 K": 23.9, "600 K": 24.7, "1000 K": 24.8}, "isochoric_specific_heat_at_298_K_J_per_g_K": 0.387, "mean_on_site_force_constant_N_per_m": {"Ag": 36, "Te": 191, "Cl": 57}, "rms_displacement_along_one_axis_at_298_K_Å": {"Ag": 0.257, "Te": 0.162, "Cl": 0.196}, "rms_displacement_along_one_axis_at_0_K_Å": {"Ag": 0.064, "Te": 0.043, "Cl": 0.067}, "rms_displacement_by_axis_at_298_K_Å": {"Ag": {"c": 0.348, "perpendicular to c": 0.196}, "Te": {"c": 0.155, "perpendicular to c": 0.165}, "Cl": {"c": 0.18, "perpendicular to c": 0.203}}}, "structure": {"cell": {"a": 6.751, "c": 17.064}, "sites": [["Ag", "6c", 0, 0, 0.3057], ["Te", "3a", 0, 0, 0], ["Cl", "18f", 0.0292, 0.3275, 0.0847]], "relaxed_in": "r²SCAN+rVV10", "starting_structure": "a calculated one, made by putting other elements into a structure from the Materials Project or the Crystallography Open Database and relaxing it with the learned potential PET-OMat"}, "ground_state": {"method": "r²SCAN+rVV10", "program": "dft", "energy_above_hull_meV_per_atom": 21, "magnetic_order": "none"}, "notes_on_the_results": {"notes": ["The zone's boundary is listed only where a wave doubles the cell. The softest mode there has 81% of its kinetic energy on Ag and 15% on Cl. Ag moves furthest.", "The remaining notes are on the crystal's structure and ground state.", "The crystal's relaxation moved far from the starting structure."]}, "run_times": {"this_property": ["r²SCAN+rVV10 single point, 11 runs (9 atoms, 4×4×4 k-mesh): 13 to 27 s each on 4 vCPUs (Intel Xeon), summing to 4.4 min.", "r²SCAN+rVV10 single point, 35 runs (18 atoms, 32 k-points): 9 to 51 s each on 16 vCPUs (Intel Xeon), summing to 9.1 min.", "r²SCAN DFPT permittivity and Born charges with their ground state (9 atoms, 4×4×4 k-mesh, further k-points of its own for the field's response): 25 s on 16 vCPUs (Intel Xeon).", "phonopy, phonon spectrum and thermal properties from given force constants (9 atoms): 6 s on 4 vCPUs (Intel Xeon).", "phonopy, phonon density of states from given force constants (9 atoms): 4 s on 4 vCPUs (Intel Xeon).", "phonopy, phonon dispersion from given force constants (9 atoms): 2 s on 4 vCPUs (Intel Xeon).", "Together these used 2.8 vCPU-hours."]}}